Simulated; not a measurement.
{"formula": "KLiSO4", "space_group": "P6_3", "property": "electric field gradients and quadrupole couplings", "method": {"name": "r²SCAN", "program": "dft", "known_error": "In our tests on 74 crystals, 83 quadrupole couplings of various elements lay typically 10% from the measured ones, and within 25% four times in five, though small ones can be far off."}, "notes": ["The gradients are for atoms at rest. Vzz is the tensor's principal value of largest size. A coupling is the size of eQVzz/h, for the isotope's tabulated quadrupole moment Q (Stone, IAEA, INDC(NDS)-0833, 2021). A site's number counts its element's sites in the structure's order.", "The remaining notes are on the crystal's structure and ground state.", "The gap in r²SCAN is typically 20 to 30% too narrow, by our tests."], "structure": {"cell": {"a": 5.11, "c": 8.71}, "sites": [["K", "2a", 0, 0, 0], ["Li", "2b", "1/3", "2/3", 0.1871], ["S", "2b", "1/3", "2/3", 0.7983], ["O", "2b", "1/3", "2/3", 0.9683], ["O", "6c", 0.0574, 0.3946, 0.7432]], "relaxed_in": "r²SCAN", "starting_structure": "a measured one from the Crystallography Open Database"}, "values": {"sites": {"K": {"Vzz_1e21_V_per_m2": -1.5, "asymmetry": 0.0, "isotope": "39K", "quadrupole_coupling_size_MHz": 2.19, "highest_NQR_line_MHz": 1.09}, "Li": {"Vzz_1e21_V_per_m2": 0.053, "asymmetry": 0.0, "Vzz_axis": "along c (towards a neighbouring O)", "isotope": "7Li", "quadrupole_coupling_size_MHz": 0.051, "highest_NQR_line_MHz": 0.026}, "S": {"Vzz_1e21_V_per_m2": 0.33, "asymmetry": 0.0, "isotope": "33S", "quadrupole_coupling_size_MHz": 0.562, "highest_NQR_line_MHz": 0.281}, "O1": {"Vzz_1e21_V_per_m2": 13.4, "asymmetry": 0.0, "isotope": "17O", "quadrupole_coupling_size_MHz": 8.29, "highest_NQR_line_MHz": 2.49}, "O2": {"Vzz_1e21_V_per_m2": 13.5, "asymmetry": 0.02, "isotope": "17O", "quadrupole_coupling_size_MHz": 8.36, "highest_NQR_line_MHz": 2.51}}}, "ground_state": {"method": "r²SCAN", "program": "dft", "energy_above_hull_meV_per_atom": 0, "magnetic_order": "none"}, "run_times": {"this_property": ["r²SCAN single point with electric field gradients (14 atoms, 320 k-points): 10 s on 4 vCPUs (AMD EPYC)."]}}